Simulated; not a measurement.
{"formula": "HfAu", "space_group": "P4/nmm", "property": "electron–phonon coupling and superconductivity", "method": {"name": "Harmonic phonons and their coupling to the electrons by linear response in PBEsol, with spin–orbit coupling, and then the isotropic Eliashberg equations, with an assumed μ* of 0.13, the conventional value (arXiv:cond-mat/9604124), which we take at the phonons' root mean square energy", "program": "dft", "known_error": "In our tests on 11 heavy superconductors it gave 0.4 to 3.4 times the measured transition temperatures, and typically 0.8 times."}, "notes": ["The mesh of phonons stands for a supercell 12 Å wide. The electrons' smearing of 0.4 eV, with which the phonons were calculated, can hide a weak charge-density wave. For the sums over the Fermi surface, the phonons and their coupling were interpolated onto a much denser mesh.", "A transition temperature of zero means that none was found down to 0.1 K.", "It's in PBEsol since the DFT code's linear response in r²SCAN doesn't take spin–orbit coupling."], "caution": "Some of these results are doubtful; see the notes after them.", "structure": {"origin_choice": 2, "cell": {"a": 3.491, "c": 6.33}, "sites": [["Hf", "2c", 0.25, 0.25, 0.1485], ["Au", "2c", 0.25, 0.25, 0.6278]], "relaxed_in": "r²SCAN", "starting_structure": "a calculated one from the Materials Project"}, "values": {"electron_phonon_coupling_lambda": 0.26, "lambda_by_the_element_that_moves": {"Hf": 0.12, "Au": 0.14}, "three_lowest_branches_share_of_lambda_percent": 39, "most_strongly_coupled_share_of_the_zone_that_gives_half_of_lambda_percent": 44, "superconducting_temperature_K": 0.0, "superconducting_temperature_at_other_mu_star_K": {"0.10": 0, "0.16": 0}, "superconducting_temperature_anisotropic_K": 0.0, "sommerfeld_coefficient_with_phonon_enhancement_mJ_per_K2_per_mol_of_formula_units": 3.2, "states_of_both_spins_at_fermi_level_per_eV_per_atom": 0.53, "plasma_energy_eV": 4.3, "root_mean_square_fermi_speed_1e6_m_per_s": 0.5, "coupling_weighted_logarithmic_mean_phonon_energy_meV": 11, "coupling_weighted_root_mean_square_phonon_energy_meV": 13, "lambda_times_mean_square_phonon_energy_meV2": 47, "phonon_energy_below_which_half_of_lambda_lies_meV": 12, "highest_phonon_energy_meV": 20}, "ground_state": {"method": "r²SCAN", "program": "dft", "energy_above_hull_meV_per_atom": 0, "magnetic_order": "none"}, "notes_on_the_results": {"notes": ["The values aren't for the structure given, but for the one to which it relaxes again in PBEsol without spin–orbit coupling, where its volume is 2.3% smaller.", "The density of states is averaged over much less than 0.1 eV, and a mean over that range differs from it.", "With an eighth of the points on the mesh for the Fermi surface, λ comes out 1% higher. The full mesh's density of states is within 3% of the converged one. The phonons' own mesh wasn't refined. At q = (0, 0, 0.5), q = (0.5, 0, 0), q = (0.5, 0, 0.5) and q = (0.5, 0.5, 0) in the reciprocal axes of the cell that is given, where a distortion would double the primitive cell, the phonons are merely interpolated, so an instability there could be missed."]}, "run_times": {"this_property": ["PBEsol single point (4 atoms, 128 k-points): 5 s on 4 vCPUs (AMD EPYC).", "PBEsol relaxation, 2 runs (4 atoms): 11 s (486 k-points, 7 steps) and 28 s (2,744 k-points, 5 steps) on 4 vCPUs (AMD EPYC).", "PBEsol+SOC DFPT electron–phonon coupling with its ground state, Boltzmann resistivity and Eliashberg equations (4 atoms, 486 k-points, 18-point q-mesh, 9,216-point fine k- and q-mesh): 89 min on 60 vCPUs (Intel Xeon).", "Together these used 89 vCPU-hours."]}}